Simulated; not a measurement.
{"formula": "Ba3Si4P6", "space_group": "P2_1/m", "property": "lattice thermal conductivity", "of": {"temperature_K": 600}, "method": {"name": "the phonons' Boltzmann equation with three-phonon, four-phonon and isotope scattering, and wave-like tunnelling between branches, on forces from r²SCAN", "program": "The DFT code, phono3py 4.13 and FourPhonon 1.3, with our own scripts for the force constants", "known_error": "In our test of r²SCAN near 300 K on 7 crystals with such strongly damped phonons, it was typically a factor of 1.4 from the measured value, and mostly too low."}, "notes": ["The conductivity is a mean over directions, for the perfect lattice as it is at 0 K, whether or not that survives to this temperature.", "The force constants were fitted to the forces in 70 randomly displaced supercells, with Born charges found by perturbation theory with r²SCAN.", "The strongest bonds set the cubic forces' share, which says little of a loosely held atom.", "The carriers' medians are weighted by the heat that each mode carries, and that of the free path needn't be the product of the other two. These medians follow whichever modes still carry the heat, so more scattering can raise them.", "Branches are counted from the lowest at each wavevector.", "The phonons' mesh has 245 wavevectors, and a listed mode's share of the heat is that of all its equivalent wavevectors together. The modes nearest Γ also stand for the longer waves that the mesh misses, so their shares, and those of the lowest frequencies, depend on the mesh. The four-phonon rates are sampled at random, so the lifetime and share of a mode that is scattered mostly that way can be far off.", "Tunnelling between branches is in the conductivity, and is left out of the shares of the heat and of the medians.", "The grains' walls are taken to scatter every phonon. The values by axis within one grain have the bulk crystal's tunnelling.", "An element's sites are numbered in the order in which the structure lists them.", "Wavevectors q are in the reciprocal axes of the conventional cell."], "caution": "Some of these results are doubtful; see the notes after them.", "structure": {"cell": {"a": 7.548, "b": 7.334, "c": 11.597, "beta": 99.36}, "sites": [["Ba", "2e", 0.0016, 0.25, 0.0062], ["Ba", "2e", 0.4124, 0.25, 0.6481], ["Ba", "2e", 0.9083, 0.25, 0.6371], ["Si", "2e", 0.3228, 0.25, 0.2974], ["Si", "2e", 0.8261, 0.25, 0.2974], ["Si", "4f", 0.4773, 0.5785, 0.9097], ["P", "2e", 0.1036, 0.25, 0.413], ["P", "2e", 0.6031, 0.25, 0.4133], ["P", "4f", 0.2024, 0.5022, 0.8178], ["P", "4f", 0.2936, 0.0023, 0.1822]], "relaxed_in": "r²SCAN", "starting_structure": "a measured one from the Crystallography Open Database"}, "values": {"conductivity_W_per_m_K": 0.68, "conductivity_by_axis_W_per_m_K": {"a": 0.91, "b": 0.58, "c": 0.55}, "principal_conductivities_W_per_m_K": [0.54, 0.58, 0.91], "isotopically_pure_conductivity_W_per_m_K": 0.68, "conductivity_in_100_nm_grains_W_per_m_K": 0.59, "conductivity_by_axis_within_one_100_nm_grain_W_per_m_K": {"a": 0.83, "b": 0.53, "c": 0.44}, "frequency_below_which_heat_is_carried_in_100_nm_grains_cm-1": {"50%": 68, "90%": 428}, "percent_of_heat_by_the_lowest_three_branches_in_100_nm_grains": 28, "lattice_thermal_diffusivity_mm2_per_s": 0.41, "isochoric_heat_capacity_MJ_per_m3_K": 1.64, "heat_carriers": {"median_free_path_nm": 3.5, "median_speed_km_per_s": 2.3, "median_lifetime_ps": 2.1, "percent_of_heat_capacity_that_carries_half_the_heat": 0.8}, "frequency_below_which_heat_is_carried_cm-1": {"50%": 52, "90%": 398}, "percent_of_heat_by_frequency_cm-1": {"0 to 50": 50, "50 to 100": 16, "100 to 150": 7, "150 to 200": 6, "200 to 250": 5, "250 to 300": 3, "300 to 350": 2, "350 to 400": 2, "400 to 450": 4, "450 to 500": 5}, "percent_of_heat_by_branch": {"1": 10, "2": 23, "3": 1, "4": 11, "5": 4, "6": 1, "7 to 78": 49}, "modes_that_carry_the_most_heat": [{"branch": 4, "at": "q = (0, 0, 1/5)", "equivalent_wavevectors": 2, "frequency_cm-1": 32, "speed_km_per_s": 5.3, "lifetime_ps": 16, "percent_of_heat": 8.7}, {"branch": 2, "at": "q = (1/7, 0, −1/5)", "equivalent_wavevectors": 2, "frequency_cm-1": 24, "speed_km_per_s": 2.9, "lifetime_ps": 33, "percent_of_heat": 5.4}, {"branch": 1, "at": "q = (0, 1/7, 0)", "equivalent_wavevectors": 2, "frequency_cm-1": 16, "speed_km_per_s": 2.6, "lifetime_ps": 25, "percent_of_heat": 3.7}, {"branch": 2, "at": "q = (0, 1/7, 0)", "equivalent_wavevectors": 2, "frequency_cm-1": 17, "speed_km_per_s": 2.6, "lifetime_ps": 22, "percent_of_heat": 3.3}, {"branch": 2, "at": "q = (1/7, 0, 0)", "equivalent_wavevectors": 2, "frequency_cm-1": 23, "speed_km_per_s": 3.5, "lifetime_ps": 12, "percent_of_heat": 3.1}, {"branch": 2, "at": "q = (0, 0, 1/5)", "equivalent_wavevectors": 2, "frequency_cm-1": 21, "speed_km_per_s": 3.4, "lifetime_ps": 14, "percent_of_heat": 3.0}, {"branch": 2, "at": "q = (1/7, 0, 1/5)", "equivalent_wavevectors": 2, "frequency_cm-1": 28, "speed_km_per_s": 2.8, "lifetime_ps": 24, "percent_of_heat": 3.0}, {"branch": 5, "at": "q = (1/7, 1/7, 0)", "equivalent_wavevectors": 4, "frequency_cm-1": 43, "speed_km_per_s": 4.4, "lifetime_ps": 3.1, "percent_of_heat": 2.3}], "heat_capacity_weighted_anharmonic_linewidth_percent_of_frequency": 7.9, "that_linewidth_without_four_phonon_scattering_percent": 5.1, "cubic_forces_at_classical_thermal_displacements_percent_of_harmonic": 24, "four_phonon_percent_of_heat_carrying_phonons_scattering": 23, "tunnelling_percent_of_conductivity": 31}, "ground_state": {"method": "r²SCAN", "program": "dft", "energy_above_hull_meV_per_atom": 0, "magnetic_order": "none"}, "notes_on_the_results": {"notes": ["The direction of the lowest principal value lies 1° from the normal to a and b.", "The conductivity would be 37% higher without four-phonon scattering, and unchanged in the relaxation-time approximation.", "Our own correction for the longest sound waves, which phono3py's mesh samples poorly, gives 11% of the conductivity.", "Tunnelling isn't calculated again for the mean values without four-phonon scattering, with one isotope of each element and in grains, but is held at 0.21 W/(m K).", "By the fitted force constants, the lowest optical mode at Γ is 23 cm⁻¹, moving the atoms mostly along b, with 56% of its kinetic energy on P (28% on P1 and 17% on P2) and 35% on Ba (33% on Ba3); and the lowest mode of the waves that double the cell, at q = (0, 0, 1/2), is 27 cm⁻¹, moving the atoms mostly along b, with 71% of its kinetic energy on Ba (28% on Ba2 and 28% on Ba1), 16% on P and 12% on Si. Under 40 cm⁻¹ the fit can be off by tens of cm⁻¹, and can hide a weak instability.", "At 600 K its phonons are strongly damped. Heat then also shifts their frequencies, which is left out, and can change the value by a third or more.", "A separate calculation of its harmonic spectrum, by frozen waves, found no imaginary mode at its own wavevectors.", "The remaining notes are on the crystal's structure and ground state.", "At its size, the gap in r²SCAN is typically 20 to 40% too narrow, by our tests, and can be under half the real one."]}, "run_times": {"this_property": ["Drawing of randomly displaced supercells: 2 s on 4 vCPUs (AMD EPYC).", "r²SCAN single point, 74 runs: from 14 s (78 atoms, 4 k-points) to 59 s (130 atoms, 2×2×2 k-mesh) on 16 vCPUs (AMD EPYC), summing to 32 min.", "r²SCAN DFPT permittivity and Born charges with their ground state (26 atoms, 60 k-points, further k-points of its own for the field's response): 4.0 min on 16 vCPUs (AMD EPYC).", "phono3py and FourPhonon, phonon Boltzmann transport with three-phonon scattering and randomly sampled four-phonon processes, after a fit of force constants to given forces (26 atoms, 245 three-phonon q-points): 8.0 min on 16 vCPUs (Intel Xeon).", "Together these used 12 vCPU-hours."]}}